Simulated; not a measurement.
{"formula": "Ba5SrO6", "space_group": "C2/m", "property": "electronic permittivity and Born charges", "method": {"name": "HSE06 perturbation theory, with the ions held, on the structure from r²SCAN", "program": "dft", "known_error": "In our tests of HSE06 on 19 crystals without moments, the electronic permittivity was typically 2% from the measured one, and at worst 35% too low."}, "notes": ["The indices and the reflectance, at normal incidence, hold well below the gap and above the vibrations, and the polarisability is by Clausius and Mossotti's relation. A single permittivity is a mean over directions, and the single index and the reflectance follow from the mean electronic permittivity. The principal indices are listed lowest first, and the birefringence is their spread.", "Tensors have x along a and y in the plane of a and b, and a Born tensor is that of the atom at its site's listed position, with a row for each direction of the field. An element's sites are numbered in the structure's order.", "The structure's stability wasn't tested in HSE06.", "The remaining notes are on the crystal's structure and ground state.", "The gap in r²SCAN is typically 20 to 30% too narrow, by our tests."], "structure": {"cell": {"a": 6.717, "b": 11.636, "c": 6.706, "beta": 109.49}, "sites": [["Ba", "2a", 0, 0, 0], ["Ba", "4g", 0, 0.3355, 0], ["Ba", "4h", 0, 0.1672, 0.5], ["Sr", "2d", 0, 0.5, 0.5], ["O", "4i", 0.2611, 0, 0.7452], ["O", "8j", 0.2415, 0.3398, 0.7439]], "relaxed_in": "r²SCAN", "starting_structure": "a calculated one from the Alexandria database"}, "values": {"electronic_permittivity": 3.62, "refractive_index": 1.9, "principal_refractive_indices": [1.902, 1.905, 1.905], "birefringence": 0.003, "reflectance_below_the_gap": 0.097, "electronic_polarisability_Å3_per_formula_unit": 27.5, "electronic_permittivity_tensor": [[3.62, 0, 0.01], [0, 3.63, 0], [0.01, 0, 3.63]], "born_charges_e": [{"site": "Ba1", "mean": 2.67, "tensor": [[2.66, 0, 0.15], [0, 2.68, 0], [0.14, 0, 2.67]]}, {"site": "Ba2", "mean": 2.67, "tensor": [[2.67, 0, -0.07], [0, 2.65, 0], [-0.07, 0, 2.68]]}, {"site": "Ba3", "mean": 2.69, "tensor": [[2.71, 0, 0], [0, 2.71, 0], [0, 0, 2.65]]}, {"site": "Sr", "mean": 2.4, "tensor": [[2.38, 0, 0], [0, 2.38, 0], [0, 0, 2.45]]}, {"site": "O1", "mean": -2.62, "tensor": [[-2.52, 0, -0.15], [0, -2.71, 0], [-0.15, 0, -2.62]]}, {"site": "O2", "mean": -2.64, "tensor": [[-2.69, -0.1, 0.07], [-0.07, -2.59, -0.13], [0.07, -0.13, -2.63]]}]}, "ground_state": {"method": "r²SCAN", "program": "dft", "energy_above_hull_meV_per_atom": 13, "magnetic_order": "none"}, "run_times": {"this_property": ["HSE06 single point (12 atoms, 3×3×3 k-mesh): 13 s on 16 vCPUs (AMD EPYC).", "HSE06 DFPT permittivity and Born charges with their ground state (12 atoms, 3×3×3 k-mesh): 5.3 min on 16 vCPUs (AMD EPYC).", "Together these used 88 vCPU-minutes."]}}